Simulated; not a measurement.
{"formula": "Ca2Rh5AlSi2", "space_group": "P4/mbm", "property": "electric field gradients and quadrupole couplings", "method": {"name": "r²SCAN", "program": "dft", "known_error": "In our tests on 74 crystals, 83 quadrupole couplings of various elements lay typically 10% from the measured ones, and within 25% four times in five, though small ones can be far off."}, "notes": ["The gradients are for atoms at rest. Vzz is the tensor's principal value of largest size. A coupling is the size of eQVzz/h, for the isotope's tabulated quadrupole moment Q (Stone, IAEA, INDC(NDS)-0833, 2021). A site's number counts its element's sites in the structure's order."], "caution": "Some of these results are doubtful; see the notes after them.", "values": {"sites": {"Ca": {"Vzz_1e21_V_per_m2": 3.59, "asymmetry": 0.76, "isotope": "43Ca", "quadrupole_coupling_size_MHz": 3.54, "highest_NQR_line_MHz": 0.712}, "Rh1": {"Vzz_1e21_V_per_m2": -3.98, "asymmetry": 0.81}, "Rh2": {"Vzz_1e21_V_per_m2": -1.77, "asymmetry": 0.35}, "Al": {"Vzz_1e21_V_per_m2": 1.37, "asymmetry": 0.0, "Vzz_axis": "along c", "isotope": "27Al", "quadrupole_coupling_size_MHz": 4.86, "highest_NQR_line_MHz": 1.46}, "Si": {"Vzz_1e21_V_per_m2": 0.41, "asymmetry": 0.07}}}, "structure": {"cell": {"a": 9.965, "c": 3.166}, "sites": [["Ca", "4g", 0.173, 0.673, 0], ["Rh", "2c", 0, 0.5, 0.5], ["Rh", "8j", 0.0677, 0.2067, 0.5], ["Al", "2a", 0, 0, 0], ["Si", "4g", 0.3724, 0.8724, 0]], "relaxed_in": "r²SCAN", "starting_structure": "a calculated one from the Alexandria database"}, "ground_state": {"method": "r²SCAN", "program": "dft", "energy_above_hull_meV_per_atom": 41, "magnetic_order": "none"}, "notes_on_the_results": {"notes": ["By Löwdin's projections, Al's p orbital along the axis of Vzz holds 0.66 electrons, and the two across it 0.81 each on average. These counts move charge from anions to cations, so they compare only between sites with like neighbours, and to about 0.03 electron. In our tests an imbalance of under 0.2 electron followed the gradient poorly.", "At Ca, Rh1, Rh2 and Si, a coarser mesh of k-points may change the gradient by up to a quarter, or by 0.04 × 10²¹ V/m² where it is small.", "Where the asymmetry is near 1, Vzz's sign and axis say little."]}, "run_times": {"this_property": ["r²SCAN single point with electric field gradients, 2 runs (20 atoms): 14 s (288 k-points) and 18 s (600 k-points) on 16 vCPUs (Intel Xeon).", "r²SCAN single point (20 atoms, 288 k-points): 15 s on 16 vCPUs (Intel Xeon).", "Together these used 13 vCPU-minutes."]}}